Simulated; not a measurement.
{"series": "Core levels after adsorption of water and the alcohols, ROH, on bare β-Si₃N₄(10-10)", "what_changes": "the group R", "about": "These values are gathered from the members' own records, and the series may have further members that aren't given here. A pair of members is compared in the methods that have both. The methods disagree on it if two put it in opposite orders, each by more than any stated margin, and it's otherwise too close to tell if one is within that margin. Signs are counted likewise. A percentage is null where the mean size is within the margin. Agreement between methods doesn't show that they're right.", "quantities": [{"quantity": "O 1s binding energy from the clean face's vacuum level, in eV", "methods_and_checks": ["Plane-wave PAW DFT in VASP 6.6.1, as the difference of total energies with and without a core hole, corrected on a surface for the hole's periodic images. Each functional takes the same structure, which r²SCAN+rVV10 in our DFT code relaxed, mostly from a learned potential's proposal. Each element's binding energies are tied to one measured line, so the functionals' agreement on their size shows little, and it's their changes between members that test them. The runs have a frozen core, and on our test molecules r²SCAN's 2p shifts of Al, Si, P and S were on average 6 to 7% larger than all-electron PySCF's, by up to 0.6 eV, and some metals' were off by as large a share or more. A small shift whose initial- and final-state parts nearly cancel can be off by a larger one. A member with unlike atoms of an element gives the sort that its note names. Unless the quantity names an element, that atom can be of another element from one member to the next, as the one that binds comes first. Outside metals each face has its own zero, its vacuum level, so a change of binding energy between faces includes that of their potentials, and spectra wouldn't show it as it stands. Members can differ in their site and coverage, and their own records have the known errors."], "members": [{"member": "H2O", "note": "1s of O in H2O, bonded to 2 H, and to Si of the surface; its own record has a doubt; its sort is unchecked against measurements. Its energy was slow to settle, probably as electrons drifted into a level that the hole pulls down, so every functional's value may include some or all of that transfer. Its values, but for PBEsol's, are from a second start, which stops sooner, with less transfer of electrons, and where a transfer is real the first may be the better.", "r²SCAN": 543.04, "HSE06": 543.06, "PBEsol": 542.84}, {"member": "MeOH", "note": "1s of O in MeOH, bonded to H and C, and to Si of the surface; its sort is unchecked against measurements", "r²SCAN": 542.23, "HSE06": 542.24, "PBEsol": 542.18}, {"member": "EtOH", "note": "1s of O in EtOH, bonded to H and C, and to Si of the surface; its sort is unchecked against measurements", "r²SCAN": 541.76, "HSE06": 541.78, "PBEsol": 541.7}], "agreement": {"margin": 0.1, "all methods": {"on_each_member's_sign": {"agree": 3, "disagree": 0}, "on_each_pair's_order": {"agree": 3, "disagree": 0}}, "HSE06 against r²SCAN": {"on_each_member's_sign": {"agree": 3, "disagree": 0}, "on_each_pair's_order": {"agree": 3, "disagree": 0}, "mean_difference": 0.0167, "mean_absolute_difference_as_percent_of_the_mean_size": 0.0, "mean_absolute_difference_in_changes_between_members_as_percent_of_their_mean_size": 0.8}, "PBEsol against r²SCAN": {"on_each_member's_sign": {"agree": 3, "disagree": 0}, "on_each_pair's_order": {"agree": 3, "disagree": 0}, "mean_difference": -0.103, "mean_absolute_difference_as_percent_of_the_mean_size": 0.0, "mean_absolute_difference_in_changes_between_members_as_percent_of_their_mean_size": 11.7}}}, {"quantity": "shift of the named atom's line from the free molecule's, in eV", "methods_and_checks": ["Plane-wave PAW DFT in VASP 6.6.1, as the difference of total energies with and without a core hole, corrected on a surface for the hole's periodic images. Each functional takes the same structure, which r²SCAN+rVV10 in our DFT code relaxed, mostly from a learned potential's proposal. Each element's binding energies are tied to one measured line, so the functionals' agreement on their size shows little, and it's their changes between members that test them. The runs have a frozen core, and on our test molecules r²SCAN's 2p shifts of Al, Si, P and S were on average 6 to 7% larger than all-electron PySCF's, by up to 0.6 eV, and some metals' were off by as large a share or more. A small shift whose initial- and final-state parts nearly cancel can be off by a larger one. A member with unlike atoms of an element gives the sort that its note names. Unless the quantity names an element, that atom can be of another element from one member to the next, as the one that binds comes first. Outside metals each face has its own zero, its vacuum level, so a change of binding energy between faces includes that of their potentials, and spectra wouldn't show it as it stands. Members can differ in their site and coverage, and their own records have the known errors."], "members": [{"member": "H2O", "note": "1s of O in H2O, bonded to 2 H, and to Si of the surface; counted from free H2O's O bonded to 2 H; its own record has a doubt; its sort is unchecked against measurements. Its energy was slow to settle, probably as electrons drifted into a level that the hole pulls down, so every functional's value may include some or all of that transfer. Its values, but for PBEsol's, are from a second start, which stops sooner, with less transfer of electrons, and where a transfer is real the first may be the better.", "r²SCAN": 3.14, "HSE06": 3.16, "PBEsol": 2.94}, {"member": "MeOH", "note": "1s of O in MeOH, bonded to H and C, and to Si of the surface; counted from free MeOH's O bonded to H and C; its sort is unchecked against measurements", "r²SCAN": 3.13, "HSE06": 3.14, "PBEsol": 3.0}, {"member": "EtOH", "note": "1s of O in EtOH, bonded to H and C, and to Si of the surface; counted from free EtOH's O bonded to H and C; its sort is unchecked against measurements", "r²SCAN": 2.99, "HSE06": 3.02, "PBEsol": 2.87}], "agreement": {"margin": 0.1, "all methods": {"on_each_member's_sign": {"agree": 3, "disagree": 0}, "on_each_pair's_order": {"agree": 1, "disagree": 0, "too_close_to_tell": 2}}, "HSE06 against r²SCAN": {"on_each_member's_sign": {"agree": 3, "disagree": 0}, "on_each_pair's_order": {"agree": 2, "disagree": 0, "too_close_to_tell": 1}, "mean_difference": 0.02, "mean_absolute_difference_as_percent_of_the_mean_size": 0.6, "mean_absolute_difference_in_changes_between_members_as_percent_of_their_mean_size": null}, "PBEsol against r²SCAN": {"on_each_member's_sign": {"agree": 3, "disagree": 0}, "on_each_pair's_order": {"agree": 1, "disagree": 0, "too_close_to_tell": 2}, "mean_difference": -0.15, "mean_absolute_difference_as_percent_of_the_mean_size": 4.9, "mean_absolute_difference_in_changes_between_members_as_percent_of_their_mean_size": null}}}, {"quantity": "shift from the substrate's own line, of a surface atom that the species has changed, in eV", "methods_and_checks": ["Plane-wave PAW DFT in VASP 6.6.1, as the difference of total energies with and without a core hole, corrected on a surface for the hole's periodic images. Each functional takes the same structure, which r²SCAN+rVV10 in our DFT code relaxed, mostly from a learned potential's proposal. Each element's binding energies are tied to one measured line, so the functionals' agreement on their size shows little, and it's their changes between members that test them. The runs have a frozen core, and on our test molecules r²SCAN's 2p shifts of Al, Si, P and S were on average 6 to 7% larger than all-electron PySCF's, by up to 0.6 eV, and some metals' were off by as large a share or more. A small shift whose initial- and final-state parts nearly cancel can be off by a larger one. A member with unlike atoms of an element gives the sort that its note names. Unless the quantity names an element, that atom can be of another element from one member to the next, as the one that binds comes first. Outside metals each face has its own zero, its vacuum level, so a change of binding energy between faces includes that of their potentials, and spectra wouldn't show it as it stands. Members can differ in their site and coverage, and their own records have the known errors."], "members": [{"member": "H2O", "note": "2p3/2 of surface Si bonded to 3 N, and to O of the species; its sort is unchecked against measurements", "r²SCAN": 1.18, "HSE06": 1.22, "PBEsol": 1.15}, {"member": "MeOH", "note": "2p3/2 of surface Si bonded to 3 N, and to O of the species; its sort is unchecked against measurements", "r²SCAN": 1.03, "HSE06": 1.06, "PBEsol": 1.0}, {"member": "EtOH", "note": "2p3/2 of surface Si bonded to 3 N, and to O of the species; its sort is unchecked against measurements", "r²SCAN": 1.0, "HSE06": 1.03, "PBEsol": 0.97}], "agreement": {"margin": 0.1, "all methods": {"on_each_member's_sign": {"agree": 3, "disagree": 0}, "on_each_pair's_order": {"agree": 2, "disagree": 0, "too_close_to_tell": 1}}, "HSE06 against r²SCAN": {"on_each_member's_sign": {"agree": 3, "disagree": 0}, "on_each_pair's_order": {"agree": 2, "disagree": 0, "too_close_to_tell": 1}, "mean_difference": 0.0333, "mean_absolute_difference_as_percent_of_the_mean_size": 3.1, "mean_absolute_difference_in_changes_between_members_as_percent_of_their_mean_size": 5.6}, "PBEsol against r²SCAN": {"on_each_member's_sign": {"agree": 3, "disagree": 0}, "on_each_pair's_order": {"agree": 2, "disagree": 0, "too_close_to_tell": 1}, "mean_difference": -0.03, "mean_absolute_difference_as_percent_of_the_mean_size": 2.8, "mean_absolute_difference_in_changes_between_members_as_percent_of_their_mean_size": 0.0}}}, {"quantity": "C 1s binding energy from the clean face's vacuum level, in eV", "methods_and_checks": ["Plane-wave PAW DFT in VASP 6.6.1, as the difference of total energies with and without a core hole, corrected on a surface for the hole's periodic images. Each functional takes the same structure, which r²SCAN+rVV10 in our DFT code relaxed, mostly from a learned potential's proposal. Each element's binding energies are tied to one measured line, so the functionals' agreement on their size shows little, and it's their changes between members that test them. The runs have a frozen core, and on our test molecules r²SCAN's 2p shifts of Al, Si, P and S were on average 6 to 7% larger than all-electron PySCF's, by up to 0.6 eV, and some metals' were off by as large a share or more. A small shift whose initial- and final-state parts nearly cancel can be off by a larger one. A member with unlike atoms of an element gives the sort that its note names. Unless the quantity names an element, that atom can be of another element from one member to the next, as the one that binds comes first. Outside metals each face has its own zero, its vacuum level, so a change of binding energy between faces includes that of their potentials, and spectra wouldn't show it as it stands. Members can differ in their site and coverage, and their own records have the known errors."], "members": [{"member": "MeOH", "note": "1s of C in MeOH, bonded to 3 H and O; its own record has a doubt; its sort is unchecked against measurements. Its energy was slow to settle, probably as electrons drifted into a level that the hole pulls down, so every functional's value may include some or all of that transfer.", "r²SCAN": 293.94, "HSE06": 294.05, "PBEsol": 293.79}, {"member": "EtOH", "note": "1s of C in EtOH, bonded to 2 H, C and O; its own record has a doubt; its sort is unchecked against measurements. Its energy was slow to settle, probably as electrons drifted into a level that the hole pulls down, so every functional's value may include some or all of that transfer.", "r²SCAN": 293.95, "HSE06": 294.1, "PBEsol": 293.84}], "agreement": {"margin": 0.1, "all methods": {"on_each_member's_sign": {"agree": 2, "disagree": 0}, "on_each_pair's_order": {"agree": 0, "disagree": 0, "too_close_to_tell": 1}}, "HSE06 against r²SCAN": {"on_each_member's_sign": {"agree": 2, "disagree": 0}, "on_each_pair's_order": {"agree": 0, "disagree": 0, "too_close_to_tell": 1}, "mean_difference": 0.13, "mean_absolute_difference_as_percent_of_the_mean_size": 0.0, "mean_absolute_difference_in_changes_between_members_as_percent_of_their_mean_size": null}, "PBEsol against r²SCAN": {"on_each_member's_sign": {"agree": 2, "disagree": 0}, "on_each_pair's_order": {"agree": 0, "disagree": 0, "too_close_to_tell": 1}, "mean_difference": -0.13, "mean_absolute_difference_as_percent_of_the_mean_size": 0.0, "mean_absolute_difference_in_changes_between_members_as_percent_of_their_mean_size": null}}}]}